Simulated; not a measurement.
{"formula": "SrSnF6", "space_group": "R-3", "property": "band gap", "method": {"name": "HSE06, without phonons or spin–orbit coupling, but for the values that name the coupling", "program": "dft"}, "notes": ["HSE06's band edges were sought on its k-mesh, at points where the ground state's bands lie at or near their edges, and where its own levels pointed to a narrower gap. So a place that symmetry doesn't fix is usually taken from those bands, and is only rough.", "The change that spin–orbit coupling makes to the gap is from HSE06 made self-consistent with it.", "Coordinates of k are in the reciprocal axes of the conventional cell."], "caution": "The crystal's structure or ground state is in some doubt; see the notes after the results.", "structure": {"cell": {"a": 7.15, "c": 7.142}, "sites": [["Sr", "3a", 0, 0, 0], ["Sn", "3b", 0, 0, 0.5], ["F", "18f", 0.0665, 0.2397, 0.674]], "relaxed_in": "r²SCAN", "starting_structure": "a calculated one from the Open Quantum Materials Database"}, "values": {"band_gap_eV": 7.61, "gap_type": "indirect", "valence_top_at": "near k = (0.32, 0.15, 0.43)", "conduction_bottom_at": "Γ", "least_direct_gap_eV": 7.66, "least_direct_gap_at": "Γ", "band_gap_with_spin_orbit_eV": 7.61, "least_direct_gap_with_spin_orbit_eV": 7.64}, "ground_state": {"method": "r²SCAN", "program": "dft", "energy_above_hull_meV_per_atom": 14, "band_gap_eV": 6.17, "band_gap_with_spin_orbit_eV": 6.17, "magnetic_order": "none"}, "notes_on_the_results": {"notes": ["The remaining notes are on the crystal's structure and ground state.", "The crystal lies 14 meV per atom above another structure of this formula, one from our own calculations in space group P4_2/m."], "on_the_method": {"known_error": "In our tests on 19 halides to which it gave over 6 eV, HSE06 was 2 eV narrower than the measured gap on average."}}, "run_times": {"this_property": ["HSE06 single point with band energies, 2 runs (8 atoms, 54 k-points): 6 s (bands at 1 k-point) and 12 s (bands at 4 k-points) on 16 vCPUs (Intel Xeon).", "HSE06+SOC single point with band energies (8 atoms, 54 k-points, bands at 1 k-point): 26 s on 16 vCPUs (AMD EPYC).", "Together these used 12 vCPU-minutes."]}}